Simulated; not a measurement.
{"formula": "Sr4Al6O12(SO4)", "space_group": "I-43m", "property": "effective masses", "method": {"name": "r²SCAN without spin–orbit coupling or phonons, as the bare bands' conductivity masses, averaged over each edge's carriers at 300 K", "program": "The DFT code and BoltzTraP2 26.3.1", "known_error": "In our tests against HSE06 with spin–orbit coupling, r²SCAN's mean masses were 8% off for the electrons of 12 semiconductors and 13% off for the holes of nine, which were mostly too light."}, "notes": ["The distance to the next band is the least at one k-point, among the states within 0.1 eV of the edge.", "The remaining notes are on the crystal's structure and ground state.", "The gap in r²SCAN is typically 20 to 30% too narrow, by our tests."], "caution": "The crystal's structure or ground state is in some doubt; see the notes after the results.", "structure": {"cell": {"a": 9.494}, "sites": [["Sr", "8c", 0.2374, 0.2374, 0.2374], ["Al", "12d", 0.25, 0.5, 0], ["S", "2a", 0, 0, 0], ["O", "8c", 0.0899, 0.0899, 0.0899], ["O", "24g", 0.1588, 0.1588, 0.4902]], "relaxed_in": "r²SCAN", "starting_structure": "a calculated one from the Open Quantum Materials Database"}, "values": {"electron_mass_mₑ": 0.51, "electron_density_of_states_mass_mₑ": 0.51, "effective_density_of_conduction_states_at_300_K_per_cm3": 9e+18, "conduction_bottom_at": "Γ", "distance_to_the_next_conduction_band_eV": 2.04, "hole_mass_mₑ": 2.1, "hole_density_of_states_mass_mₑ": 2.0, "effective_density_of_valence_states_at_300_K_per_cm3": 7e+19, "valence_top_at": "Γ", "distance_to_the_next_valence_band_eV": 0.34}, "ground_state": {"method": "r²SCAN", "program": "dft", "energy_above_hull_meV_per_atom": 9, "magnetic_order": "none"}, "notes_on_the_results": {"notes": ["The remaining notes are on the crystal's structure and ground state.", "The crystal lies 9 meV per atom above another structure of this formula, in space group Aem2."]}, "run_times": {"this_property": ["r²SCAN single point with band energies (27 atoms, 3×3×3 k-mesh, bands at 10 k-points): 20 s on 4 vCPUs (AMD EPYC).", "r²SCAN single point with band energies, 4 runs (27 atoms, 3×3×3 k-mesh): from 19 s (bands at 39 k-points) to 58 s (bands at 320 k-points) on 16 vCPUs (AMD EPYC), summing to 2.5 min.", "BoltzTraP2, band interpolation and Boltzmann transport (27 atoms, 7 bands, 84 irreducible k-points): 2 s on 4 vCPUs (Intel Xeon).", "Together these used 41 vCPU-minutes."]}}